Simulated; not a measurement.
{"conductor": "TiN (rock salt)", "space_group": "Fm-3m (225)", "shape": "a free-standing wire along [100]", "atoms_in_the_bare_cut's_repeat": "Ti25N25", "nominal_diameter_nm_at_r²SCAN's_lattice": 1.19, "series": ["The wires of TiN (rock salt) along [100]", "Conductors' bare wires of about 1.25 nm in diameter"], "about": "The ballistic conductance counts the channels that are open along the current, with the atoms at rest. It's the most that this perfect periodic structure could pass, with ideal contacts, and isn't a resistivity: a real line conducts far less once it's longer than a mean free path, and roughness can scatter its surface's states most.", "method": "Plane-wave PAW DFT in VASP, in r²SCAN, PBEsol and RPBE, at 450 eV, with the datasets N and Ti_pv, about 11 Å of vacuum and no dipole correction. The structure is r²SCAN's, and in PBEsol and RPBE it's scaled evenly to that method's own bulk volume, without being relaxed again. The self-consistent run, which gives the work function, has a Gaussian smearing of 0.06 eV, and k-points that span 60 Å or more. In its fixed potential we took the bands and their slopes at 45 k-points in r²SCAN, on a mesh that is 3 times as fine near the Fermi level. Our own script then continued each level linearly across its cell of that mesh, found the chemical potential at 300 K, and averaged the number of open channels over the electrons' energies. The bulk's values are calculated likewise, along the same direction. The nominal diameter and cross-section are those of a cylinder that holds the conductor's atoms at the bulk's mean volume for an atom. The excess energy is at 0 K, over as much of the bulk crystal as its atoms make. 1 fΩ m² is 10⁻¹⁵ Ω m², and one quantum is 77.5 µS.", "structure_found_by": "Of the round cuts of about this diameter through the crystal, we took the one that breaks the fewest bonds for its girth and keeps near the formula, by a count of bonds and not by DFT. It keeps r²SCAN's bulk lattice along its axis, in the shortest repeat. PBEsol relaxed all its atoms, both as cut and from a shaken start with no symmetry. The shaken one ended no lower, to within 13 meV, so r²SCAN then relaxed the other. Longer repeats and other packings weren't searched, so it needn't be the lowest form, and a real wire might reconstruct or break up. r²SCAN's relaxation has 0.1 eV of smearing, and k-points that span 40 Å or more. With those it also tried a start with parallel moments and one with mixed signs. No moment of 0.1 μB stayed that lowers the cell by 3 meV, so the final runs start with no spin.", "tests": "Our sums gave free electrons' exact conductance within 1% in one, two and three dimensions, but they can miscount at a node or a small gap, usually upwards, unless the mesh there is very fine. Several metals' bulk conductances are within about 1% of those that a second code, our DFT code, gave by another method, and CoSi's and CuAl2's within 3%. A finer mesh moved most tested bulks' by at most about 1%. In six wires, of Cu, Ru, Mo, NiAl, CoSi and NbAs, a cutoff of 600 eV, 5 Å more vacuum or denser k-points in the self-consistent run moved r²SCAN's conductance by at most 1.3%, its excess energy by 0.2% and its work function by 0.09 eV (2%). Two other settings matter more. ", "lab_check": "The conductance hasn't been checked against measurements. The work functions missed our check, on 24 clean faces of ten elements, in films of 1.5 nm or more, against Derry, Kern and Worth's recommended values (as arXiv:1902.07811 quotes them). On average r²SCAN's were 0.28 eV (5.9%) off, PBEsol's 0.20 eV (4.2%) and RPBE's 0.41 eV (8.7%), mostly too low, where our mark was 5%. Their changes between faces were 38 to 43% off, against a mark of 35%, though about 89% had the right sign.", "results": {"r²SCAN": {"ballistic_conductance_along": {"[100]": {"in_quanta_of_2e2_over_h": 16.5, "per_area_of_the_cross_section_per_fOhm_m2": 1.14, "the_bulk's_per_fOhm_m2": 1.13, "over_the_bulk's": 1.02, "quanta_with_the_chemical_potential_shifted_by_eV": {"-0.2": 14.6, "-0.1": 15.2, "+0.1": 15.0, "+0.2": 14.1}, "conductivity_over_the_bulk's_if_all_states_had_one_lifetime": 0.84}}, "density_of_states_at_the_chemical_potential_per_eV_and_atom_of_the_conductor": 0.477, "the_bulk's_density_of_states": 0.409, "work_function_eV": 2.75, "excess_energy_eV_per_atom": 0.358, "excess_energy_per_nominal_surface_J_m2": 1.8}, "PBEsol": {"lengths_scaled_by": 0.9933, "ballistic_conductance_along": {"[100]": {"in_quanta_of_2e2_over_h": 16.8, "per_area_of_the_cross_section_per_fOhm_m2": 1.18, "the_bulk's_per_fOhm_m2": 1.13, "over_the_bulk's": 1.04, "quanta_with_the_chemical_potential_shifted_by_eV": {"-0.2": 14.8, "-0.1": 15.3, "+0.1": 15.4, "+0.2": 14.1}, "conductivity_over_the_bulk's_if_all_states_had_one_lifetime": 0.86}}, "density_of_states_at_the_chemical_potential_per_eV_and_atom_of_the_conductor": 0.482, "the_bulk's_density_of_states": 0.404, "work_function_eV": 2.91, "excess_energy_eV_per_atom": 0.354, "excess_energy_per_nominal_surface_J_m2": 1.81}, "RPBE": {"lengths_scaled_by": 1.0095, "ballistic_conductance_along": {"[100]": {"in_quanta_of_2e2_over_h": 16.6, "per_area_of_the_cross_section_per_fOhm_m2": 1.13, "the_bulk's_per_fOhm_m2": 1.1, "over_the_bulk's": 1.03, "quanta_with_the_chemical_potential_shifted_by_eV": {"-0.2": 14.6, "-0.1": 15.2, "+0.1": 15.3, "+0.2": 14.1}, "conductivity_over_the_bulk's_if_all_states_had_one_lifetime": 0.862}}, "density_of_states_at_the_chemical_potential_per_eV_and_atom_of_the_conductor": 0.513, "the_bulk's_density_of_states": 0.44, "work_function_eV": 2.74, "excess_energy_eV_per_atom": 0.257, "excess_energy_per_nominal_surface_J_m2": 1.27}}, "agreement_on_the_conductance_per_area": {"[100]": {"range_across_methods_as_percent_of_their_mean": 4, "it_is": "within 3% of the bulk's in at least one method"}}, "inside_the_wire": {"about": "In r²SCAN. The shares of the conductance along [100] weigh each state by its projections on the atoms' spheres, which favour d orbitals.", "a_bond_joins_atoms_of_the_ideal_cut_within_A": 2.54, "percent_of_the_bulk's_bonds_lost": 13, "mean_change_in_a_bond's_length_percent": -0.8, "widest_distance_across_between_nuclei_A": 11.8, "percent_of_atoms_that_lost_a_bond": 64, "percent_of_the_conductance_on_those": 64}, "structure_in_r²SCAN": {"repeat_A": [[4.2346, 0.0, 0.0]], "currents'_directions": {"[100]": [1.0, 0.0, 0.0]}, "atoms_A": [["Ti", 0.0, 5.75, 9.959], ["N", 2.117, 5.75, 9.959], ["Ti", 2.117, 7.225, 8.485], ["Ti", 2.117, 7.225, 11.433], ["Ti", 2.117, 4.275, 8.485], ["Ti", 2.117, 4.275, 11.433], ["N", 0.0, 7.241, 8.469], ["N", 0.0, 7.241, 11.449], ["N", 0.0, 4.259, 8.469], ["N", 0.0, 4.259, 11.45], ["Ti", 0.0, 8.73, 9.959], ["Ti", 0.0, 5.75, 6.981], ["Ti", 0.0, 5.75, 12.938], ["Ti", 0.0, 2.77, 9.96], ["N", 2.117, 8.714, 9.959], ["N", 2.117, 5.75, 6.995], ["N", 2.117, 5.75, 12.923], ["N", 2.117, 2.786, 9.96], ["Ti", 0.0, 8.662, 7.047], ["Ti", 0.0, 8.662, 12.87], ["Ti", 0.0, 2.838, 7.048], ["Ti", 0.0, 2.838, 12.871], ["N", 2.117, 8.803, 6.907], ["N", 2.117, 8.803, 13.01], ["N", 2.117, 2.697, 6.908], ["N", 2.118, 2.697, 13.011], ["Ti", 2.117, 10.113, 8.51], ["Ti", 2.117, 7.201, 5.598], ["Ti", 2.117, 10.113, 11.407], ["Ti", 2.117, 4.3, 5.598], ["Ti", 2.118, 7.2, 14.32], ["Ti", 2.117, 1.387, 8.511], ["Ti", 2.118, 4.299, 14.321], ["Ti", 2.118, 1.387, 11.408], ["N", 0.0, 10.271, 8.401], ["N", 0.0, 7.309, 5.44], ["N", 0.0, 10.271, 11.517], ["N", 0.0, 4.192, 5.441], ["N", 0.0, 7.308, 14.478], ["N", 0.0, 1.229, 8.402], ["N", 0.0, 4.191, 14.478], ["N", 0.0, 1.229, 11.518], ["Ti", 0.0, 11.455, 9.959], ["Ti", 0.0, 5.75, 4.257], ["Ti", 0.001, 5.75, 15.661], ["Ti", 0.0, 0.045, 9.96], ["N", 2.117, 11.636, 9.958], ["N", 2.117, 5.75, 4.076], ["N", 2.118, 5.75, 15.843], ["N", 2.117, -0.136, 9.96]]}, "run_times": ["r²SCAN relaxation of a bulk crystal, in VASP, 2 runs (2 atoms): 19 to 41 s each on 16 vCPUs (AMD EPYC).", "r²SCAN bands of a bulk crystal, in VASP (2 atoms): 343 s on 16 vCPUs (Intel Xeon).", "PBEsol relaxation of a bulk crystal, in VASP, 2 runs (2 atoms): 12 to 13 s each on 16 vCPUs (AMD EPYC, Intel Xeon).", "PBEsol bands of a bulk crystal, in VASP (2 atoms): 87 s on 16 vCPUs (Intel Xeon).", "RPBE relaxation of a bulk crystal, in VASP, 2 runs (2 atoms): 11 to 15 s each on 16 vCPUs (AMD EPYC, Intel Xeon).", "RPBE bands of a bulk crystal, in VASP (2 atoms): 105 s on 16 vCPUs (Intel Xeon).", "PBEsol relaxation of a wire, in VASP, 2 runs (50 atoms): 1,684 to 1,787 s each on 32 vCPUs (AMD EPYC, Intel Xeon).", "r²SCAN relaxation of a wire, in VASP (50 atoms): 2,245 s on 32 vCPUs (AMD EPYC).", "r²SCAN single point of a wire, in VASP, 2 runs (50 atoms): 1,601 to 1,772 s each on 32 vCPUs (AMD EPYC).", "r²SCAN bands of a wire, in VASP (50 atoms): 5,012 s on 32 vCPUs (AMD EPYC).", "r²SCAN single point of a bulk crystal, in VASP (2 atoms): 59 s on 16 vCPUs (AMD EPYC).", "PBEsol bands of a wire, in VASP (50 atoms): 2,472 s on 32 vCPUs (AMD EPYC).", "PBEsol single point of a bulk crystal, in VASP (2 atoms): 29 s on 16 vCPUs (Intel Xeon).", "RPBE bands of a wire, in VASP (50 atoms): 3,905 s on 32 vCPUs (AMD EPYC).", "RPBE single point of a bulk crystal, in VASP (2 atoms): 34 s on 16 vCPUs (Intel Xeon)."]}